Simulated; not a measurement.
{"material": "Ag(111) on IrO₂(110) (rutile structure)", "family": "metal films on metallic oxides", "design": {"metal": "Ag(111)", "substrate": "IrO2(110)"}, "interface": "Ag(111) on IrO₂(110) (rutile structure)", "metal_structure": "fcc", "model": "A clean film on a clean face, at 0 K. It is strained to a common cell with at least six of its atoms to a layer, and never to a smaller one or a multiple of that, even where the two lattices match, so it usually meets the face at many different sites. The work of adhesion is the work to part them, or twice the metal's surface energy if that is less. The contact angle follows from it by the Young–Dupré equation.", "method": "r²SCAN+rVV10 with PAW at 450 eV, in the DFT code. The learned potential PET-MAD searched for the face's reconstruction and the film's placing, and DFT relaxed the lowest that it found, with the ceramic's lower half held and the film's outer layers rigid. There is no dipole correction. Each material's crystal and surface energy, and an insulator's band edges, were calculated once beforehand, and aren't among this design's timed runs.", "check_against_measurements": {"summary": "No measurement of wetting was found for these crystals, so the values are unchecked. On insulating oxides and halides, the same method's changes were 0.73 J/m² off, against 0.84 for predicting none.", "properties": {}}, "known_limit": "The work to part is the strained film's, while the metal's surface energy is the unstrained one. The contact angle, the cap on the work of adhesion and any interface energy therefore mix the two, and may be biased where the strain changes the film's area by over 5%, as it does in this cell. The size of that bias wasn't calculated. There is no Hubbard U, and no spin unless the metal is a magnet, so the oxide's metal ions at the cut face may be poorly described.", "work_of_adhesion_J_per_m2": 1.81, "work_to_part_J_per_m2": 1.81, "work_to_part_before_sides_relax_J_per_m2": 2.13, "work_to_part_by_PET_MAD_J_per_m2": 1.29, "given_back_as_sides_relax_J_per_m2": {"film": 0.12, "ceramic": 0.2}, "contact_angle_degrees": 63, "metal_surface_energy_J_per_m2": 1.24, "ceramic_surface_energy_mean_of_both_faces_J_per_m2": 2.08, "first_layer_above_highest_ceramic_atom_angstrom": 1.62, "first_layer_to_nearest_ceramic_atom": {"Ag–O": {"least_angstrom": 2.12, "mean_angstrom": 2.48, "film_atoms": 18, "film_atoms_near_the_least": 10, "near_means_within_angstrom": 0.35}, "Ag–Ir": {"least_angstrom": 2.74, "mean_angstrom": 3.11, "film_atoms": 18, "film_atoms_near_the_least": 7, "near_means_within_angstrom": 0.35}}, "in_the_top_angstrom_of_a_cell_of_the_bare_face": "1 O", "area_angstrom2": 139.9, "film_principal_strains": [0.0647, 0.015], "angle_as_laid_between_film_shortest_in_plane_bond_and_face_shortest_repeat_degrees": 13.3, "k_mesh": [3, 2, 1], "crystals": ["IrO₂ is indexed in P42/mnm, with a = 4.473 Å, c = 3.159 Å, as DFT relaxed it. It started from the Crystallography Open Database's entry 2101854, which PET-MAD relaxed first."], "structure_relaxed_by_PET_MAD": {"cell_angstrom": [[-6.326, -6.318, 0.0], [12.652, -9.477, 0.0], [0.0, 0.0, 28.417]], "elements": ["O", "O", "O", "O", "O", "O", "O", "O", "O", "O", "O", "O", "O", "O", "O", "O", "O", "O", "O", "O", "O", "Ir", "Ir", "Ir", "Ir", "Ir", "Ir", "Ir", "Ir", "Ir", "Ir", "Ir", "Ir", "Ir", "Ir", "O", "O", "O", "O", "O", "O", "O", "O", "O", "O", "O", "O", "O", "O", "O", "O", "O", "O", "O", "O", "O", "O", "O", "O", "O", "O", "O", "O", "Ir", "Ir", "Ir", "Ir", "Ir", "Ir", "Ir", "Ir", "Ir", "Ir", "Ir", "Ir", "Ir", "Ir", "O", "O", "O", "O", "O", "O", "O", "O", "O", "O", "O", "O", "O", "O", "O", "O", "O", "O", "O", "O", "O", "O", "O", "O", "O", "O", "O", "O", "Ir", "Ir", "Ir", "Ir", "Ir", "Ir", "Ir", "Ir", "Ir", "Ir", "Ir", "Ir", "Ir", "Ir", "O", "O", "O", "O", "O", "O", "O", "Ag", "Ag", "Ag", "Ag", "Ag", "Ag", "Ag", "Ag", "Ag", "Ag", "Ag", "Ag", "Ag", "Ag", "Ag", "Ag", "Ag", "Ag", "Ag", "Ag", "Ag", "Ag", "Ag", "Ag", "Ag", "Ag", "Ag", "Ag", "Ag", "Ag", "Ag", "Ag", "Ag", "Ag", "Ag", "Ag", "Ag", "Ag", "Ag", "Ag", "Ag", "Ag", "Ag", "Ag", "Ag", "Ag", "Ag", "Ag", "Ag", "Ag", "Ag", "Ag", "Ag", "Ag", "Ag", "Ag", "Ag", "Ag", "Ag", "Ag", "Ag", "Ag", "Ag", "Ag", "Ag", "Ag", "Ag", "Ag", "Ag", "Ag", "Ag", "Ag"], "positions_angstrom": [[3.166, -12.636, 5.5], [3.166, -9.477, 5.5], [3.166, -3.158, 5.5], [3.166, -6.317, 5.5], [-3.16, -6.317, 5.5], [-3.16, -3.158, 5.5], [9.492, -9.477, 5.5], [1.216, -11.056, 6.649], [1.216, -7.897, 6.649], [1.216, -1.579, 6.649], [1.216, -4.738, 6.649], [7.542, -14.216, 6.649], [7.542, -11.056, 6.649], [7.542, -7.897, 6.649], [5.125, -11.056, 6.635], [5.125, -7.897, 6.635], [-1.201, -7.897, 6.635], [5.125, -4.738, 6.635], [-1.201, -4.738, 6.635], [-1.201, -1.579, 6.635], [5.125, -14.215, 6.635], [6.334, -12.636, 6.73], [6.334, -9.477, 6.73], [0.008, -9.477, 6.73], [6.334, -6.318, 6.73], [0.008, -6.318, 6.73], [0.008, -3.158, 6.73], [-6.318, -6.318, 6.73], [3.17, -11.056, 6.664], [3.17, -7.897, 6.664], [-3.156, -7.897, 6.664], [3.17, -4.738, 6.664], [-3.156, -4.738, 6.664], [9.496, -11.056, 6.664], [9.496, -7.897, 6.664], [3.17, -12.636, 7.898], [3.17, -9.477, 7.898], [3.17, -3.159, 7.898], [3.17, -6.318, 7.898], [-3.156, -6.318, 7.898], [-3.156, -3.159, 7.898], [9.496, -9.477, 7.898], [6.288, -12.637, 8.64], [6.288, -9.478, 8.64], [-0.038, -9.478, 8.64], [6.288, -6.318, 8.64], [-0.038, -6.318, 8.64], [-0.038, -3.159, 8.64], [12.614, -9.478, 8.64], [4.373, -11.057, 9.856], [4.373, -7.898, 9.856], [-1.953, -7.898, 9.856], [4.373, -4.739, 9.856], [-1.953, -4.739, 9.856], [10.699, -11.057, 9.856], [4.373, -14.216, 9.856], [1.953, -11.057, 9.856], [1.953, -7.898, 9.856], [1.953, -1.58, 9.856], [1.953, -4.739, 9.856], [-4.373, -4.739, 9.856], [8.279, -11.057, 9.856], [8.279, -7.898, 9.856], [3.163, -12.636, 9.856], [3.163, -9.477, 9.856], [3.163, -3.159, 9.856], [3.163, -6.318, 9.856], [-3.163, -6.318, 9.856], [-3.163, -3.159, 9.856], [9.489, -9.477, 9.856], [6.326, -11.057, 9.856], [6.326, -7.898, 9.856], [-0.0, -7.898, 9.856], [6.326, -4.739, 9.856], [0.0, -4.739, 9.856], [0.0, -1.58, 9.856], [6.326, -14.216, 9.856], [6.343, -12.637, 11.09], [6.335, -9.476, 11.096], [0.004, -9.477, 11.096], [6.335, -6.317, 11.089], [0.004, -6.317, 11.087], [0.005, -3.158, 11.074], [-6.311, -6.32, 11.077], [3.164, -12.642, 11.802], [3.16, -9.481, 11.805], [3.168, -3.152, 11.808], [3.157, -6.317, 11.804], [-3.16, -6.318, 11.811], [9.486, -12.644, 11.805], [9.491, -9.485, 11.799], [1.218, -11.07, 13.155], [1.206, -7.896, 13.14], [1.21, -1.579, 13.151], [1.208, -4.726, 13.13], [7.534, -14.233, 13.157], [7.538, -11.066, 13.164], [7.547, -7.9, 13.156], [5.114, -11.066, 13.129], [5.101, -7.897, 13.142], [-1.209, -7.888, 13.169], [5.107, -4.748, 13.161], [-1.208, -4.73, 13.149], [-1.208, -1.595, 13.139], [5.12, -14.233, 13.121], [6.324, -12.647, 13.17], [6.318, -9.48, 13.186], [0.004, -9.483, 13.198], [6.325, -6.325, 13.176], [0.001, -6.311, 13.17], [0.003, -3.157, 13.149], [12.65, -9.489, 13.155], [3.168, -11.066, 13.027], [3.151, -7.897, 13.026], [-3.162, -7.889, 13.042], [3.156, -4.731, 13.03], [-3.163, -4.741, 13.037], [9.494, -11.069, 13.027], [9.502, -7.908, 13.022], [3.25, -12.651, 14.266], [3.146, -9.486, 14.276], [3.191, -3.152, 14.258], [3.07, -6.318, 14.256], [-3.143, -6.307, 14.303], [9.434, -12.644, 14.27], [9.518, -9.487, 14.232], [1.558, -9.242, 15.9], [-0.434, -11.309, 15.771], [2.237, -12.16, 16.141], [5.174, -12.874, 15.794], [7.796, -13.769, 15.851], [-2.447, -13.312, 16.169], [0.26, -14.175, 15.739], [3.001, -15.134, 16.245], [5.836, -15.919, 15.852], [8.515, -16.841, 16.07], [-1.063, -8.442, 15.818], [-1.71, -16.182, 15.949], [0.88, -17.131, 15.781], [3.897, -18.161, 16.141], [6.566, -18.996, 15.862], [-3.322, -10.386, 16.219], [4.73, -21.305, 15.874], [-5.286, -12.568, 15.811], [0.552, -7.838, 18.191], [-1.51, -9.96, 18.25], [1.242, -10.779, 18.275], [4.099, -11.643, 18.216], [6.877, -12.522, 18.184], [-3.7, -12.075, 18.322], [-0.776, -12.913, 18.253], [1.952, -13.789, 18.344], [4.8, -14.593, 18.25], [7.547, -15.477, 18.25], [10.412, -16.498, 18.206], [-2.974, -15.056, 18.253], [-0.096, -15.872, 18.192], [2.662, -16.873, 18.309], [5.508, -17.611, 18.262], [8.239, -18.496, 18.314], [3.378, -19.899, 18.208], [6.196, -20.664, 18.197], [-0.562, -6.519, 20.564], [-2.67, -8.625, 20.564], [0.141, -9.502, 20.564], [2.953, -10.38, 20.564], [5.764, -11.257, 20.564], [-4.779, -10.731, 20.564], [-1.968, -11.608, 20.564], [0.844, -12.486, 20.564], [3.656, -13.363, 20.564], [6.467, -14.241, 20.564], [9.279, -15.118, 20.564], [-4.076, -13.714, 20.564], [-1.265, -14.592, 20.564], [1.547, -15.47, 20.564], [4.358, -16.347, 20.564], [7.17, -17.224, 20.564], [2.25, -18.453, 20.564], [5.061, -19.331, 20.564], [1.781, -9.093, 22.917], [-0.327, -11.199, 22.917], [2.484, -12.076, 22.917], [5.296, -12.954, 22.917], [8.107, -13.831, 22.917], [-2.436, -13.305, 22.917], [0.375, -14.182, 22.917], [3.187, -15.06, 22.917], [5.999, -15.938, 22.917], [8.81, -16.815, 22.917], [-1.03, -8.215, 22.917], [-1.733, -16.288, 22.917], [1.078, -17.166, 22.917], [3.89, -18.044, 22.917], [6.701, -18.921, 22.917], [-3.139, -10.321, 22.917], [4.593, -21.027, 22.917], [-5.248, -12.427, 22.917]]}, "structure_relaxed_by_DFT": {"cell_angstrom": [[-6.326, -6.318, 0.0], [12.652, -9.477, 0.0], [0.0, 0.0, 28.417]], "elements": ["O", "O", "O", "O", "O", "O", "O", "O", "O", "O", "O", "O", "O", "O", "O", "O", "O", "O", "O", "O", "O", "Ir", "Ir", "Ir", "Ir", "Ir", "Ir", "Ir", "Ir", "Ir", "Ir", "Ir", "Ir", "Ir", "Ir", "O", "O", "O", "O", "O", "O", "O", "O", "O", "O", "O", "O", "O", "O", "O", "O", "O", "O", "O", "O", "O", "O", "O", "O", "O", "O", "O", "O", "Ir", "Ir", "Ir", "Ir", "Ir", "Ir", "Ir", "Ir", "Ir", "Ir", "Ir", "Ir", "Ir", "Ir", "O", "O", "O", "O", "O", "O", "O", "O", "O", "O", "O", "O", "O", "O", "O", "O", "O", "O", "O", "O", "O", "O", "O", "O", "O", "O", "O", "O", "Ir", "Ir", "Ir", "Ir", "Ir", "Ir", "Ir", "Ir", "Ir", "Ir", "Ir", "Ir", "Ir", "Ir", "O", "O", "O", "O", "O", "O", "O", "Ag", "Ag", "Ag", "Ag", "Ag", "Ag", "Ag", "Ag", "Ag", "Ag", "Ag", "Ag", "Ag", "Ag", "Ag", "Ag", "Ag", "Ag", "Ag", "Ag", "Ag", "Ag", "Ag", "Ag", "Ag", "Ag", "Ag", "Ag", "Ag", "Ag", "Ag", "Ag", "Ag", "Ag", "Ag", "Ag", "Ag", "Ag", "Ag", "Ag", "Ag", "Ag", "Ag", "Ag", "Ag", "Ag", "Ag", "Ag", "Ag", "Ag", "Ag", "Ag", "Ag", "Ag", "Ag", "Ag", "Ag", "Ag", "Ag", "Ag", "Ag", "Ag", "Ag", "Ag", "Ag", "Ag", "Ag", "Ag", "Ag", "Ag", "Ag", "Ag"], "positions_angstrom": [[3.166, -12.636, 5.5], [3.166, -9.477, 5.5], [3.166, -3.158, 5.5], [3.166, -6.317, 5.5], [-3.16, -6.317, 5.5], [-3.16, -3.158, 5.5], [9.492, -9.477, 5.5], [1.216, -11.056, 6.649], [1.216, -7.897, 6.649], [1.216, -1.579, 6.649], [1.216, -4.738, 6.649], [7.542, -14.216, 6.649], [7.542, -11.056, 6.649], [7.542, -7.897, 6.649], [5.125, -11.056, 6.635], [5.125, -7.897, 6.635], [-1.201, -7.897, 6.635], [5.125, -4.738, 6.635], [-1.201, -4.738, 6.635], [-1.201, -1.579, 6.635], [5.125, -14.215, 6.635], [6.334, -12.636, 6.73], [6.334, -9.477, 6.73], [0.008, -9.477, 6.73], [6.334, -6.318, 6.73], [0.008, -6.318, 6.73], [0.008, -3.158, 6.73], [-6.318, -6.318, 6.73], [3.17, -11.056, 6.664], [3.17, -7.897, 6.664], [-3.156, -7.897, 6.664], [3.17, -4.738, 6.664], [-3.156, -4.738, 6.664], [9.496, -11.056, 6.664], [9.496, -7.897, 6.664], [3.17, -12.636, 7.898], [3.17, -9.477, 7.898], [3.17, -3.159, 7.898], [3.17, -6.318, 7.898], [-3.156, -6.318, 7.898], [-3.156, -3.159, 7.898], [9.496, -9.477, 7.898], [6.288, -12.637, 8.64], [6.288, -9.478, 8.64], [-0.038, -9.478, 8.64], [6.288, -6.318, 8.64], [-0.038, -6.318, 8.64], [-0.038, -3.159, 8.64], [12.614, -9.478, 8.64], [4.373, -11.057, 9.856], [4.373, -7.898, 9.856], [-1.953, -7.898, 9.856], [4.373, -4.739, 9.856], [-1.953, -4.739, 9.856], [10.699, -11.057, 9.856], [4.373, -14.216, 9.856], [1.953, -11.057, 9.856], [1.953, -7.898, 9.856], [1.953, -1.58, 9.856], [1.953, -4.739, 9.856], [-4.373, -4.739, 9.856], [8.279, -11.057, 9.856], [8.279, -7.898, 9.856], [3.163, -12.636, 9.856], [3.163, -9.477, 9.856], [3.163, -3.159, 9.856], [3.163, -6.318, 9.856], [-3.163, -6.318, 9.856], [-3.163, -3.159, 9.856], [9.489, -9.477, 9.856], [6.326, -11.057, 9.856], [6.326, -7.898, 9.856], [0.0, -7.898, 9.856], [6.326, -4.739, 9.856], [0.0, -4.739, 9.856], [0.0, -1.58, 9.856], [6.326, -14.216, 9.856], [6.362, -12.636, 11.083], [6.353, -9.476, 11.088], [0.001, -9.479, 11.087], [6.339, -6.319, 11.085], [-0.01, -6.318, 11.078], [0.004, -3.158, 11.066], [-6.295, -6.321, 11.068], [3.167, -12.638, 11.798], [3.159, -9.48, 11.799], [3.166, -3.151, 11.8], [3.151, -6.315, 11.798], [-3.162, -6.316, 11.806], [9.481, -12.642, 11.801], [9.491, -9.484, 11.793], [1.226, -11.067, 13.106], [1.212, -7.9, 13.086], [1.217, -1.577, 13.11], [1.213, -4.724, 13.08], [7.539, -14.227, 13.123], [7.542, -11.054, 13.131], [7.557, -7.897, 13.112], [5.108, -11.053, 13.083], [5.094, -7.891, 13.095], [-1.215, -7.892, 13.126], [5.099, -4.745, 13.116], [-1.218, -4.73, 13.11], [-1.217, -1.59, 13.092], [5.115, -14.229, 13.067], [6.323, -12.639, 13.111], [6.317, -9.471, 13.123], [0.005, -9.484, 13.128], [6.327, -6.321, 13.118], [-0.0, -6.312, 13.11], [-0.002, -3.156, 13.103], [12.652, -9.484, 13.106], [3.169, -11.062, 13.001], [3.15, -7.896, 12.999], [-3.161, -7.89, 13.013], [3.155, -4.729, 13.002], [-3.166, -4.74, 13.013], [9.488, -11.065, 13.002], [9.502, -7.907, 12.992], [3.269, -12.646, 14.23], [3.147, -9.482, 14.241], [3.2, -3.152, 14.223], [3.054, -6.32, 14.223], [-3.133, -6.31, 14.265], [9.413, -12.64, 14.236], [9.524, -9.481, 14.192], [1.547, -9.229, 15.831], [-0.455, -11.284, 15.739], [2.196, -12.147, 16.059], [5.168, -12.869, 15.733], [7.798, -13.785, 15.804], [-2.403, -13.331, 16.093], [0.272, -14.195, 15.718], [2.99, -15.116, 16.19], [5.812, -15.906, 15.81], [8.463, -16.843, 15.99], [-1.087, -8.409, 15.756], [-1.68, -16.211, 15.87], [0.925, -17.161, 15.743], [3.975, -18.174, 16.058], [6.61, -19.034, 15.83], [-3.315, -10.419, 16.161], [4.728, -21.287, 15.829], [-5.281, -12.582, 15.736], [0.54, -7.826, 18.104], [-1.519, -9.93, 18.168], [1.232, -10.77, 18.192], [4.075, -11.648, 18.121], [6.863, -12.526, 18.108], [-3.697, -12.104, 18.224], [-0.775, -12.899, 18.179], [1.945, -13.782, 18.258], [4.799, -14.59, 18.164], [7.55, -15.473, 18.167], [10.378, -16.479, 18.112], [-2.981, -15.07, 18.152], [-0.093, -15.88, 18.117], [2.671, -16.897, 18.201], [5.528, -17.602, 18.178], [8.246, -18.504, 18.221], [3.369, -19.88, 18.118], [6.201, -20.669, 18.124], [-0.567, -6.512, 20.429], [-2.676, -8.618, 20.429], [0.136, -9.495, 20.429], [2.947, -10.373, 20.429], [5.759, -11.25, 20.429], [-4.784, -10.724, 20.429], [-1.973, -11.601, 20.429], [0.839, -12.479, 20.429], [3.65, -13.356, 20.429], [6.462, -14.234, 20.429], [9.273, -15.112, 20.429], [-4.082, -13.707, 20.429], [-1.27, -14.585, 20.429], [1.542, -15.462, 20.429], [4.353, -16.34, 20.429], [7.165, -17.218, 20.429], [2.244, -18.446, 20.429], [5.056, -19.324, 20.429], [1.776, -9.086, 22.782], [-0.333, -11.192, 22.782], [2.479, -12.069, 22.782], [5.29, -12.947, 22.782], [8.102, -13.824, 22.782], [-2.442, -13.298, 22.782], [0.37, -14.175, 22.782], [3.182, -15.053, 22.782], [5.993, -15.93, 22.782], [8.805, -16.808, 22.782], [-1.036, -8.208, 22.782], [-1.739, -16.282, 22.782], [1.073, -17.159, 22.782], [3.884, -18.036, 22.782], [6.696, -18.914, 22.782], [-3.144, -10.314, 22.782], [4.587, -21.02, 22.782], [-5.253, -12.42, 22.782]]}, "run_times": ["search of a film's placings with PET-MAD (198 atoms): 156 s on 16 vCPUs (AMD EPYC).", "r²SCAN+rVV10 relaxation of a slab, 5 runs (72 to 198 atoms): 62 to 2,289 s each on 16 vCPUs (AMD EPYC)."]}